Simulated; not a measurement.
{"formula": "Cu2CdSiSe4", "space_group": "Pmn2_1", "property": "point defect", "of": {"defect": "In on Cd's site"}, "method": {"name": "DD-RSH-CAM supercell at one k-point, with the atoms held where r²SCAN left them after a search in PBEsol, and corrected for its size", "program": "VASP 6.6.1, with our DFT code for the band gap and the permittivities, and pydefect 0.10.1 for the correction", "known_error": "Seventeen donors' levels were 0.19 eV from measured ones on average, but the six deeper than 0.1 eV were 0.4 off and the worst 1.7."}, "notes": ["Charges from +1 to −1 were calculated, in a supercell of 48 atoms whose images lie 9.5 Å apart. There, at one mean-value k-point, away from Γ, VASP relaxed nine defect structures with PBEsol, and then, with r²SCAN, the best at each charge that the defect held. A relaxation stops, often at its first step in the second functional, once it is predicted to gain under 4 meV more in the first or 8 meV in the second, and that gain is counted. One that runs out of steps may have up to 50 meV left. The size correction (after Kumagai and Oba) uses a static permittivity of 10.0 to 11.0 by axis.", "Only the nearest neighbours are listed, so longer bonds may be left out.", "The remaining notes are on the crystal's structure and ground state.", "r²SCAN puts Cu's and Ag's filled d levels too high, so such a compound's gap is typically 0.6 to 1.1 eV too narrow, and can close."], "caution": "Some of these results are doubtful; see the notes after them.", "values": {"host_band_gap_eV": 2.12, "stable_charges": [1, 0, -1], "transition_levels": [{"charges": "+1/0", "above_valence_band_eV": 1.8, "below_conduction_band_eV": 0.33}, {"charges": "0/-1", "above_valence_band_eV": 1.82, "below_conduction_band_eV": 0.31}]}, "structure": {"cell": {"a": 8.016, "b": 6.809, "c": 6.569}, "sites": [["Cu", "4b", 0.2521, 0.1755, 0], ["Cd", "2a", 0, 0.6514, 0.0052], ["Si", "2a", 0, 0.3218, 0.5073], ["Se", "2a", 0, 0.2924, 0.1576], ["Se", "2a", 0, 0.6474, 0.6003], ["Se", "4b", 0.2277, 0.1572, 0.635]], "relaxed_in": "r²SCAN", "starting_structure": "a calculated one from the Materials Project"}, "ground_state": {"method": "r²SCAN", "program": "our DFT code", "energy_above_hull_meV_per_atom": 0, "magnetic_order": "none"}, "notes_on_the_results": {"notes": ["VASP then ran DD-RSH-CAM on three of the defect's structures and on the perfect cell, with the atoms held. Those are the states that were stable in r²SCAN or might become so, and the hybrid hasn't tested any other charge. The valence-band top is the perfect cell's highest level, moved by r²SCAN's step from its k-point to the true top, and the gap of 2.1 eV is DD-RSH-CAM's by our DFT code. DD-RSH-CAM's share of exact exchange falls from 100% at short range to 12% at long range, which is the inverse of the crystal's electronic permittivity, and is half way between at 0.4 Å. In our tests DD-RSH-CAM gives Cu₂O its measured gap, but makes those of CuCl, CuBr and CuI 0.5 to 0.8 eV too wide.", "As the Fermi level rises through the gap, the defect's charge goes from +1 to 0, then −1. (+1/0) lies 1.80 eV above the valence-band top and 0.33 eV below the conduction-band bottom. (0/−1) lies 1.82 eV above the valence-band top and 0.31 eV below the conduction-band bottom.", "Counting from the valence-band top, the study from r²SCAN's energies, in HSE06's gap of 1.6 eV, has (+1/0) at 1.34 eV; (0/−1) at 1.46 eV. That puts (+1/0) 0.23 eV and (0/−1) 0.11 eV below HSE06's conduction-band bottom.", "At a charge of +1, it has 4 Se at 2.61 to 2.65 Å, where Cd had 4 Se at 2.64 to 2.68 Å. At a charge of 0, with one unpaired electron and 40% of the atoms' spin on one In, it has 4 Se at 2.76 to 2.79 Å, where Cd had 4 Se at 2.64 to 2.68 Å. At a charge of −1, it has 5 Se at 2.94 to 3.57 Å, where Cd had 4 Se at 2.64 to 2.68 Å, and lies 0.5 Å off the site, and one Se atom has moved 0.8 Å away from the defect's site.", "The charge 0 is stable by only 0.01 eV, which is within this method's error, so it may not be stable at all."]}, "run_times": {"this_property": ["Our DFT code, r²SCAN DFPT permittivity and Born charges with their ground state (16 atoms, 120 k-points, further k-points of its own for the field's response): 2.9 min on 16 vCPUs (AMD EPYC).", "Our DFT code, RPA@r²SCAN dielectric matrix at one q-point with its ground state (16 atoms, 2 k-points, 1,496 empty bands, 150 eV screening cutoff): 28 s on 16 vCPUs (AMD EPYC).", "Our DFT code, DD-RSH-CAM single point (16 atoms, 54 k-points): 3.9 min on 16 vCPUs (AMD EPYC).", "Our DFT code, DD-RSH-CAM's screened stand-in single point with band energies (16 atoms, 54 k-points, bands at 1 k-point): 4.4 min on 16 vCPUs (AMD EPYC).", "Our DFT code, r²SCAN single point (16 atoms, 36 k-points): 22 s on 4 vCPUs (AMD EPYC).", "Our DFT code, HSE06 single point with band energies (16 atoms, 54 k-points, bands at 1 k-point): 3.5 min on 16 vCPUs (AMD EPYC).", "Our DFT code, r²SCAN single point with band energies (16 atoms, 54 k-points, bands at 4 k-points): 33 s on 4 vCPUs (AMD EPYC).", "Our DFT code, r²SCAN DFPT Γ-point phonons, permittivity and Born charges with their ground state (16 atoms, 120 k-points, further k-points of its own for the field's response): 5.0 min on 16 vCPUs (AMD EPYC).", "pydefect, finite-size charge corrections, 10 runs: 2 to 3 s each on 4 vCPUs, summing to 21 s.", "Its runs, timed or not, include those on the perfect crystal, and the semilocal search for the defect's structures."]}}